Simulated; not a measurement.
{"subject": "GaN with Te on 1.39% of the N sites (6.1×10²⁰ cm⁻³)", "series": ["Dopants on 1.39% of the N sites of GaN (6.1×10²⁰ cm⁻³)", "Te on N in GaN"], "host": {"name": "GaN", "space_group": "P6_3mc", "conventional_vectors_ang": {"a": [1.592, 2.757, 0.0], "b": [1.592, -2.757, 0.0], "c": [0.0, 0.0, -5.184]}, "about": "Its lattice was relaxed beforehand in our DFT code, with r²SCAN.", "conduction_edge_at": "Γ", "valence_edge_at": "Γ"}, "cell": {"about": "One neutral dopant in a periodic cell with the undoped lattice, so the dopants form an ordered array, all of them substitutional, with no pairs, clusters or compensating defects. It doesn't show whether so much can be dissolved, or how much of it would be active in a real sample. In particular, one neutral dopant can't form a negative DX centre by taking another's electron.", "formula": "Ga72N71Te", "nearest_dopants_apart_ang": 11.0, "vectors_ang": [[0.0, 11.029, 0.0], [-9.552, 5.515, 0.0], [0.0, 0.0, 15.553]]}, "structure": {"method": "r²SCAN in VASP 6.6.1 (our patched build), on a k-mesh of 3×3×3, through Γ, with our own optimiser. PBEsol first relaxed 6 starts with no symmetry in a cell of 72 atoms: the dopant on its site, with its neighbours moved out or in, with a bond broken in either of two ways, and shaken. r²SCAN then relaxed the lowest few there, each with the symmetry that it nearly had, and the best once more with no symmetry and a bond stretched. The lowest, and up to three others that might be lower at this concentration, were then relaxed in this cell. A form with less symmetry is taken only if it's lower by about 0.03 eV. In r²SCAN, a dopant whose valence differs from the replaced atom's began with a moment, and unless one is given lost it, or was lower without it. A hybrid's own relaxation, which wasn't run, might trap a carrier that this leaves free.", "site": "N site, beside 4 Ga", "point_group": "3m", "keeps_the_site's_symmetry": true, "dopant's_move_ang": 0.07, "bonds_ang": ["Ga 2.428", "Ga 2.428", "Ga 2.428", "Ga 2.450"], "the_replaced_atom's_bonds_ang": ["Ga 1.946", "Ga 1.946", "Ga 1.946", "Ga 1.954"], "atoms_near_the_dopant_ang": ["Te 0.000 0.000 0.000", "Ga 0.000 2.264 0.876", "Ga -1.961 -1.132 0.876", "Ga 1.961 -1.132 0.876", "Ga 0.000 0.000 -2.450", "N 0.000 1.911 -2.639", "N -1.655 -0.955 -2.639", "N 1.655 -0.955 -2.639", "N -1.634 2.851 0.067", "N 3.286 -0.011 0.067", "N 1.634 2.851 0.067", "N -1.652 -2.840 0.067", "N -3.286 -0.011 0.067", "N 1.652 -2.840 0.067", "Ga 0.000 0.000 3.292", "N 0.000 1.897 2.758", "N -1.643 -0.948 2.758", "N 1.642 -0.948 2.758", "Ga -1.586 2.772 -1.899", "Ga 3.194 -0.013 -1.899", "Ga 1.586 2.772 -1.899", "Ga -1.608 -2.759 -1.899", "Ga -3.194 -0.013 -1.899", "Ga 1.608 -2.759 -1.899", "Ga 3.168 1.829 0.722", "Ga 0.000 -3.658 0.722", "Ga -3.168 1.829 0.722"]}, "lattice_strain": {"method": "r²SCAN in VASP 6.6.1 (our patched build): the doped cell's stress, less the undoped cell's and corrected for the plane waves' cutoff and the forces left on its atoms, over the host's stiffness. This is the strain that would free the cell, to first order, averaged over the dopant's orientations. It includes the free carriers' own effect. The bands below are at the undoped lattice, and the gap's further change is the undoped host's under this strain, in r²SCAN.", "known_error": "Against measured lattices, for 17 dopants in Si, Ge, diamond, GaAs, GaSb and two oxides, the median error in the strain over the dopants' density was 0.25 Å³, or 9%, with every sign right, which passed our check. In those oxides, Nb's in SrTiO₃ was 1% too large, and Sn's in In₂O₃ 37% too small. It has no layered host.", "mean_linear_strain_percent": 0.567, "by_axis_percent": {"across c": 0.526, "along c": 0.649}, "linear_strain_over_the_dopants'_density_ang3": 9.29, "gap's_further_change_eV": -0.122}, "bands": {"method": "Each method is a self-consistent run in VASP 6.6.1 (our patched build) on the structure above, with a Gaussian smearing of 0.08 eV and no spin–orbit coupling. Our own script unfolds its orbitals by projecting them on the host's Bloch states. A doped cell's band edge is where most of the weight of the host's edge state has gone, so the dopant's own states may lie in the gap beyond it. Where the dopant splits degenerate states, an edge or valley is the mean of those that fold onto one k-point of the cell. Changes are from the same cell with no dopant, and an edge's own shift is against the mean potential at the cores of the host's atoms beyond the dopant's neighbours. A share on an atom is that of the weight within all the atoms' spheres. Carriers count as free where over half of their orbital (or 35%, if that gives a whole number of them) lies on the host's few states nearest the edge, or nearly all on its nearest dozen, and the edge itself holds some. Two filled orbitals that share one such state evenly count as one. The plane waves reach 430 eV, with the PAW files Ga_d_GW, N_GW and Te_GW. The undoped host's Fermi surface for that many carriers comes from fine k-meshes of its primitive cell, in the same method, at 0 K, and gives the rigid bands' values. The unfolded band's shift and slope at one pair of k-points then give the values with the dopant, and those with the same carriers in a uniform background in its place. Those points lie away from the array's Bragg planes, on HSE06's surface for the nearest of 0.5, 1, 2 or 3 carriers in the cell. An ordered array also slows an orbital just by mixing in the host's states that it folds nearby, as a random alloy wouldn't. So the slope is divided by that which the same mixture of up to 14 of the nearest would have in the rigid bands. The Fermi level and the edges keep the array's repulsion between those states, except among nearly level ones, whose mean is taken. The optical mass is ne²/ε₀ωp², with ωp unscreened, so a measured plasma edge lies lower by about √ε∞. It has no enhancement by phonons. None of these functionals has the carriers' dynamical screening, which narrows a real doped crystal's gap, and only the hybrid has part of their exchange. The absorption edge is the lowest vertical transition that the carriers don't block, whether or not it's allowed, with no excitons or band tails. The band that holds no carriers is taken to shift as its edge does. The array folds host states near the conduction edge onto each other, and the dopant's self-consistent potential mixes them. The scattering potential is the root-mean-square matrix element between those that first become nearly level, about 0.65 eV from the edge and 0.40 Å⁻¹ apart, times the cell's volume. Where a second band is nearly level at the same wavevector, the mean includes the element with it too, which may be zero by symmetry. In the Born approximation the rate of scattering between them goes as its square. It isn't a mobility, and says nothing of scattering between other states. It's left out where the dopant mixes them strongly with further levels.", "known_error": "The masses missed our check against measured plasma energies: for 10 pairs of host and dopant, HSE06's median error was 32%, and the meta-GGAs' 19 to 34%. In HSE06, Mo in In₂O₃ got no mass, and counts as a miss. P in Ge was within 1%, Sn in In₂O₃ about 10% too light, C in GaAs 45% too heavy, and Nb in SrTiO₃ 65% too light. Two labs' masses for Al in ZnO themselves differ by a factor of 1.8. The rise of the absorption edge, or of the Fermi level over the valence edge, missed our check: for 10 donors in oxides and GaN, HSE06's was always above the measured one, by a median of 0.24 eV, or 82%, and the meta-GGAs' by 0.23 to 0.29 eV. It had the right order in 39 of the 41 pairs of one lab's samples that differ by over 0.05 eV. The gap's narrowing by carriers missed our check: for Si in β-Ga₂O₃ and Zn in GaAs, HSE06 gave only about 12% of that inferred from measurements, and the meta-GGAs about 5%. In our tests on F in ZnO and Al in Si, a cutoff of 620 eV with finer grids moved the meta-GGAs' change of gap, Fermi level and mass by at most 1%. For Al in 54 atoms of Si, a finer k-mesh moved HSE06's by 3%, 1% and under 1%. The array's shape matters. For 147 dopants in two shapes of cell, scaled to one concentration, r²SCAN's change of gap differed by a median of 0.012 eV (28% of it), and for one in ten by over 0.04 eV, or more than its own size. Between two shapes of cell, for 120 donors and acceptors in r²SCAN, the dopant's effect on the Fermi level differed by a median of 0.006 eV (2% of its depth), and for one in ten by over 0.04 eV (9%). Its effect on the mass differed by under 4% of the mass for nine in ten.", "r²SCAN, a meta-GGA": {"k_mesh": "3×3×3, through Γ", "spin": "It was run without spin.", "outcome": "Each dopant gives 1 free electron to the host's conduction band, or 6.1×10²⁰ cm⁻³.", "undoped_gap_eV": 2.326, "gap_change_eV": -0.053, "conduction_edge": {"shift_eV": -0.021, "weight_kept_percent": 96, "on_the_dopant_percent": 0.4}, "valence_edge": {"shift_eV": 0.032, "weight_kept_percent": 94, "on_the_dopant_percent": 9.1, "split_between": [{"shift_eV": -0.161, "weight_percent": 12}, {"shift_eV": 0.059, "weight_percent": 82}]}, "free_electrons": {"with_the_dopant": {"fermi_level_above_the_conduction_edge_eV": 0.954, "fermi_level_above_the_valence_edge_eV": 3.227, "absorption_edge's_rise_eV": 1.019, "optical_mass_in_electron_masses": 0.375, "unscreened_plasma_energy_eV": 1.5}, "undoped_in_a_uniform_background": {"gap_change_eV": -0.012, "fermi_level_above_the_conduction_edge_eV": 0.97, "absorption_edge's_rise_eV": 1.076, "optical_mass_in_electron_masses": 0.369, "unscreened_plasma_energy_eV": 1.51}, "undoped_with_rigid_bands": {"fermi_level_above_the_conduction_edge_eV": 0.968, "absorption_edge's_rise_eV": 1.086, "optical_mass_in_electron_masses": 0.37, "optical_mass_by_axis": {"across c": 0.385, "along c": 0.343}, "unscreened_plasma_energy_eV": 1.51, "states_at_the_fermi_level_per_eV_cm3": 1.3e+21}, "rigid_bands'_change_with_spin_orbit_coupling": {"fermi_level's_depth_eV": 0.0, "optical_mass_percent": 0}}, "band_at_the_fermi_surface": {"slope_over_the_undoped_band's": 0.99, "with_only_the_seven_nearest_put_down_to_the_array": 0.98, "with_the_array's_own_slowing": 0.98, "weight_kept_percent": 94, "on_the_dopant_percent": 0.5, "on_the_replaced_atom_when_undoped_percent": 0.9}, "scattering_potential_for_electrons_eV_ang3": 100.0}, "TASK, a meta-GGA made for band gaps": {"k_mesh": "3×3×3, through Γ", "spin": "It was run without spin.", "outcome": "Each dopant gives 1 free electron to the host's conduction band, or 6.1×10²⁰ cm⁻³.", "undoped_gap_eV": 2.982, "gap_change_eV": -0.077, "conduction_edge": {"shift_eV": -0.043, "weight_kept_percent": 96, "on_the_dopant_percent": 0.4}, "valence_edge": {"shift_eV": 0.034, "weight_kept_percent": 94, "on_the_dopant_percent": 9.2, "split_between": [{"shift_eV": -0.165, "weight_percent": 12}, {"shift_eV": 0.065, "weight_percent": 81}]}, "free_electrons": {"with_the_dopant": {"fermi_level_above_the_conduction_edge_eV": 0.93, "fermi_level_above_the_valence_edge_eV": 3.835, "absorption_edge's_rise_eV": 0.973, "optical_mass_in_electron_masses": 0.367, "unscreened_plasma_energy_eV": 1.51}, "undoped_in_a_uniform_background": {"gap_change_eV": -0.024, "fermi_level_above_the_conduction_edge_eV": 0.947, "absorption_edge's_rise_eV": 1.043, "optical_mass_in_electron_masses": 0.361, "unscreened_plasma_energy_eV": 1.53}, "undoped_with_rigid_bands": {"fermi_level_above_the_conduction_edge_eV": 0.943, "absorption_edge's_rise_eV": 1.064, "optical_mass_in_electron_masses": 0.362, "optical_mass_by_axis": {"across c": 0.379, "along c": 0.333}, "unscreened_plasma_energy_eV": 1.52, "states_at_the_fermi_level_per_eV_cm3": 1.3e+21}}, "band_at_the_fermi_surface": {"slope_over_the_undoped_band's": 0.99, "with_only_the_seven_nearest_put_down_to_the_array": 0.98, "with_the_array's_own_slowing": 0.97, "weight_kept_percent": 93, "on_the_dopant_percent": 0.4, "on_the_replaced_atom_when_undoped_percent": 0.9}, "scattering_potential_for_electrons_eV_ang3": 130.0}, "LAK, a meta-GGA made for gaps and bonding": {"k_mesh": "3×3×3, through Γ", "spin": "It was run without spin.", "outcome": "Each dopant gives 1 free electron to the host's conduction band, or 6.1×10²⁰ cm⁻³.", "undoped_gap_eV": 2.699, "gap_change_eV": -0.059, "conduction_edge": {"shift_eV": -0.024, "weight_kept_percent": 96, "on_the_dopant_percent": 0.4}, "valence_edge": {"shift_eV": 0.035, "weight_kept_percent": 93, "on_the_dopant_percent": 9.3, "split_between": [{"shift_eV": -0.155, "weight_percent": 12}, {"shift_eV": 0.065, "weight_percent": 81}]}, "free_electrons": {"with_the_dopant": {"fermi_level_above_the_conduction_edge_eV": 0.914, "fermi_level_above_the_valence_edge_eV": 3.554, "absorption_edge's_rise_eV": 0.972, "optical_mass_in_electron_masses": 0.378, "unscreened_plasma_energy_eV": 1.49}, "undoped_in_a_uniform_background": {"gap_change_eV": -0.01, "fermi_level_above_the_conduction_edge_eV": 0.931, "absorption_edge's_rise_eV": 1.037, "optical_mass_in_electron_masses": 0.372, "unscreened_plasma_energy_eV": 1.5}, "undoped_with_rigid_bands": {"fermi_level_above_the_conduction_edge_eV": 0.929, "absorption_edge's_rise_eV": 1.046, "optical_mass_in_electron_masses": 0.373, "optical_mass_by_axis": {"across c": 0.387, "along c": 0.346}, "unscreened_plasma_energy_eV": 1.5, "states_at_the_fermi_level_per_eV_cm3": 1.3e+21}}, "band_at_the_fermi_surface": {"slope_over_the_undoped_band's": 0.99, "with_only_the_seven_nearest_put_down_to_the_array": 0.98, "with_the_array's_own_slowing": 0.97, "weight_kept_percent": 94, "on_the_dopant_percent": 0.5, "on_the_replaced_atom_when_undoped_percent": 0.9}, "scattering_potential_for_electrons_eV_ang3": 110.0}, "no_result": {"HSE06": "It wasn't run in this cell."}, "agreement": "The methods agree on the number of free carriers. At the undoped lattice the gap narrows in r²SCAN, TASK and LAK. Against the rigid bands', the optical mass changes by no more than 8% in r²SCAN, TASK and LAK."}, "run_times": ["PBEsol relaxation of a doped cell in VASP, 6 runs (72 atoms): 140 to 505 s each on 8 vCPUs (AMD EPYC, Intel Xeon).", "r²SCAN relaxation of a doped cell in VASP, 4 runs (72 to 144 atoms): 2,157 to 6,538 s each on 32 vCPUs (AMD EPYC).", "r²SCAN bands of the doped cell in VASP (144 atoms): 2,573 s on 32 vCPUs (AMD EPYC).", "r²SCAN bands of the undoped cell in VASP (144 atoms): 2,691 s on 32 vCPUs (AMD EPYC).", "r²SCAN bands of the undoped cell with carriers in a uniform background in VASP (144 atoms): 1,596 s on 32 vCPUs (Intel Xeon).", "TASK bands of the doped cell in VASP (144 atoms): 2,339 s on 32 vCPUs (AMD EPYC).", "TASK bands of the undoped cell in VASP (144 atoms): 1,520 s on 32 vCPUs (AMD EPYC).", "TASK bands of the undoped cell with carriers in a uniform background in VASP (144 atoms): 2,901 s on 32 vCPUs (AMD EPYC).", "LAK bands of the doped cell in VASP (144 atoms): 2,403 s on 32 vCPUs (AMD EPYC).", "LAK bands of the undoped cell in VASP (144 atoms): 2,446 s on 32 vCPUs (AMD EPYC).", "LAK bands of the undoped cell with carriers in a uniform background in VASP (144 atoms): 2,243 s on 32 vCPUs (AMD EPYC).", "r²SCAN stress of the doped cell in VASP (144 atoms): 3,848 s on 32 vCPUs (AMD EPYC).", "r²SCAN stress of the undoped cell in VASP (144 atoms): 1,853 s on 32 vCPUs (AMD EPYC)."]}